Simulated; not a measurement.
{"formula": "Ba2PdGa2", "space_group": "C2/m", "property": "optical response and colour of a metal", "method": {"name": "r²SCAN", "program": "dft", "known_error": "In our tests on 21 metals, its reflectance near 633 nm missed the measured one by 4 percentage points in the median, but by 19 to 28 in copper, TiN and AuAl₂, and in an earlier test by 38 in VN."}, "notes": ["The spectrum is that of independent particles, without local fields or spin–orbit coupling. The free electrons' damping isn't calculated, but taken as 0.1 eV. The transitions between bands are smeared by 0.1 eV, and their lifetimes, which would smooth peaks and dips, are left out.", "A reflectance is a flat surface's at normal incidence, and the colour is that of its mirror reflection in daylight. They and ε are means over polarisations. The film is free-standing and has that mean ε, and the sunlight is AM1.5G. The sphere is far smaller than the wavelength, and a value for a range is a mean over photon energy. The dip is the lowest clear local minimum from 390 to 750 nm, and its place is only rough.", "The lowest plasmon is taken as the first energy at which ε₁ rises through zero with an ε₂ under 2, or under 5 if that zero is sharp. The strongest peak of energy loss can lie far higher. Over 8 eV ε₁ often grazes zero, so the plasmon can be many eV wide, and another zero could have counted. Its energy hasn't been tested against measurement."], "values": {"unscreened_plasma_energy_of_free_electrons_eV": 2.95, "least_unscreened_plasma_energy_over_polarisations_eV": 1.84, "polarisation_of_plasmon_and_onset": "in the direction in which the crystal conducts best", "lowest_plasmon_eV": 9.75, "interband_onset_eV": null, "reflectance_percent": {"450 nm": 43, "550 nm": 51, "633 nm": 56, "650 nm": 57}, "permittivity_at_633_nm": {"ε1": -5.1, "ε2": 12}, "dip_in_reflectance": {"wavelength_nm": 420, "reflectance_percent": 41}, "interband_ε2": {"0.5 eV": 58, "0.75 eV": 43, "1 eV": 25, "1.25 eV": 24, "1.5 eV": 18, "2 eV": 11, "3 eV": 8.5, "5 eV": 3.4}, "plasmonic_quality_−ε1/ε2_at_633_nm": 0.42, "colour_CIELAB": {"L*": 77, "a*": 0, "b*": 8, "C*": 8}, "sunlight_absorbed_by_an_opaque_piece_percent": 43, "daylight_through_a_10_nm_film_percent": 38, "width_of_hyperbolic_range_eV": 0.0, "absorption_of_a_small_sphere_in_water_um2_per_um3": {"400 to 700 nm": 26, "700 to 1350 nm": 6.5}, "mean_interband_ε2_from_800_to_2500_nm": 32}, "structure": {"cell": {"a": 12.575, "b": 4.359, "c": 11.949, "beta": 116.41}, "sites": [["Ba", "4i", 0.0101, 0, 0.1576], ["Ba", "4i", 0.1884, 0, 0.6132], ["Pd", "4i", 0.3048, 0, 0.1661], ["Ga", "4i", 0.2965, 0, 0.9428], ["Ga", "4i", 0.4904, 0, 0.6215]], "relaxed_in": "r²SCAN", "starting_structure": "a calculated one from the Alexandria database"}, "ground_state": {"method": "r²SCAN", "program": "dft", "energy_above_hull_meV_per_atom": 74, "magnetic_order": "none"}, "notes_on_the_results": {"notes": ["The free electrons' plasma energy is 2.95 eV (4.0 along b, 2.5 at 45° from c and 1.8 at 19° from a). The plasmon is given for light polarised in the direction in which the crystal conducts best. That polarisation's ε₁ first rises through zero at 5.31 eV, but with an ε₂ of 2.8 that is too damped to count as a plasmon. With such a loss a zero counts only if its width is under a fifth of its energy, and this one's width is 2.29 eV. The lowest zero that is sharp, or has little loss, is the plasmon at 9.75 eV.", "For light polarised in the direction in which the crystal conducts best, the ε₂ of the transitions between bands is already over 1 at 0.3 eV, the lowest energy that is looked at, so no onset is given. A clear window, in which it stays under 1 just above the plasmon, is looked for only where the plasmon lies under 5 eV.", "At 633 nm, by axis, ε is −8.1 + 13i at 44° from c, −7.0 + 11i along b and −0.25 + 13i at 17° from a. Depending on the polarisation, the reflectance runs from 47 to 62%, a contrast of 15 points.", "The absorption of a small sphere of it in water has no strong, clear peak between 0.5 and 5 eV, but rises to 111 μm² per μm³ by 5 eV. The sphere's plasmon needs ε₁ near −3.5 and a small ε₂.", "From 2.00 eV to 3.31 eV, ε₁ is negative for one polarisation and positive for another, and that is the widest of several such stretches. But to count as hyperbolic it has to be larger in size than ε₂ in both, and no such range is 0.05 eV wide. Within that stretch it comes nearest at 3.12 eV, where ε is −2.4 + 6.2i along b and 2.4 + 11i nearly perpendicular to the ab plane."]}, "run_times": {"this_property": ["r²SCAN single point with independent-particle optics (10 atoms, 240 k-points, 177 bands, k·p interpolation between the k-points): 1.8 min on 16 vCPUs (Intel Xeon)."]}}